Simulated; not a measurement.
{"formula": "HfNbCu2Sn4", "space_group": "P4mm", "property": "relaxed structure and formation energy", "method": {"name": "r²SCAN", "program": "dft", "known_error": "On alloys and other crystals with few anions or none in our tests, it missed measured formation enthalpies by 0.05 eV per atom and volumes by 1.5% on average. Its competing phases and elements may have used any of our builds. Put on one zero, their energies agreed within 0.13 meV per atom in nine of ten, but about one magnetic run in fifty ended in another state."}, "notes": ["A learned potential took the relaxation's first steps, and DFT finished it. No distortion of lower symmetry was looked for, except any that an order of spins or orbitals brings, so the crystal may be unstable against one.", "The values with spin–orbit coupling rest on a further run, with no atom moved. All the others leave it out.", "The hull is built from a list of measured and predicted phases of these elements, in the same method. Most of those were relaxed by a learned potential and then loosely by DFT, which in a few left the potential's cell as it was.", "In our tests the cohesive energies of 22 transition metals missed by 0.4 eV per atom on average, and a compound carries its elements' errors in proportion.", "The states at the Fermi level are averaged over about 0.1 eV.", "A label such as Sn1 counts that element's sites, in the structure's order.", "Our list of phases has no other structure of this formula, so none was compared.", "r²SCAN puts grey tin, the reference for Sn, about 0.1 eV per atom too far below white tin, the metal (against the real difference in Mehl et al., arXiv:2010.07168). So a metal's formation energy can be about 0.1 eV too high for each Sn atom, as our fit to measured intermetallics also finds, with a wide scatter. That changes its energy above the hull only where elemental Sn is a competing phase."], "values": {"formation_energy_eV_per_atom": -0.102, "energy_above_hull_meV_per_atom": 56, "cohesive_energy_eV_per_atom": 4.31, "band_gap_eV": 0.0, "states_at_fermi_level_per_eV_per_atom": 0.23, "unenhanced_sommerfeld_coefficient_mJ_per_K2_per_mol_of_atoms": 0.54, "density_g_per_cm3": 9.45, "volume_Å3_per_atom": 19.19, "magnetic_order": "none", "formation_energy_with_spin_orbit_eV_per_atom": -0.101, "band_gap_with_spin_orbit_eV": 0.0, "states_at_fermi_level_with_spin_orbit_per_eV_per_atom": 0.23, "dimensions_of_bonding": 3, "is_polar": true, "nearest_neighbours_Å": {"Cu–Sn": 2.61, "Sn–Sn": 2.89, "Hf–Sn": 2.98, "Nb–Sn": 2.98}, "neighbours": {"Hf": "8 Sn (4 at 2.98 and 4 at 3.08 Å) and 4 Cu at 3.11 Å [distorted cuboctahedron]", "Nb": "8 Sn (4 at 2.98 and 4 at 2.99 Å) and 4 Cu at 3.13 Å [distorted cuboctahedron]", "Cu": "4 Sn at 2.61 Å, 4 Cu at 2.89 Å, 2 Hf at 3.11 Å and 2 Nb at 3.13 Å [cuboctahedron]", "Sn1": "4 Cu at 2.61 Å, 4 Nb at 2.98 Å and 4 Sn at 3.57 Å", "Sn2": "4 Cu at 2.61 Å and 4 Hf at 2.98 Å", "Sn3": "8 Sn (4 at 2.89, 2 at 3.57 and 2 at 3.65 Å), 2 Nb at 2.99 Å and 2 Hf at 3.08 Å"}, "lowest_mixture_of_other_formulas": [{"formula": "Cu2HfSn", "space_group": "P6_3/mmc", "share_of_atoms": 0.417, "formation_energy_eV_per_atom": -0.222, "structure_is_from": "Alexandria"}, {"formula": "HfNb6Sn6", "space_group": "P6/mmm", "share_of_atoms": 0.271, "formation_energy_eV_per_atom": -0.242, "structure_is_by_analogy": true}, {"formula": "Sn", "share_of_atoms": 0.271}, {"formula": "Cu", "share_of_atoms": 0.042}], "energy_above_that_mixture_meV_per_atom": 56}, "structure": {"cell": {"a": 4.086, "c": 9.198}, "sites": [["Hf", "1a", 0, 0, 0], ["Nb", "1b", 0.5, 0.5, 0.4878], ["Cu", "2c", 0.5, 0, 0.745], ["Sn", "1a", 0, 0, 0.5689], ["Sn", "1b", 0.5, 0.5, 0.9211], ["Sn", "2c", 0.5, 0, 0.2502]], "relaxed_in": "r²SCAN", "before_relaxation": {"source": "a calculated one from the Open Quantum Materials Database", "space_group": "P4mm", "cell": {"a": 4.108, "c": 9.247}, "sites": [["Hf", "1a", 0, 0, 0], ["Nb", "1b", 0.5, 0.5, 0.4846], ["Cu", "2c", 0.5, 0, 0.7446], ["Sn", "1a", 0, 0, 0.565], ["Sn", "1b", 0.5, 0.5, 0.9246], ["Sn", "2c", 0.5, 0, 0.2486]]}}, "notes_on_the_results": {"notes": ["The formation energy is relative to hcp Hf, bcc Nb, fcc Cu and grey Sn.", "No lower state came from starting with parallel or opposed spins."]}, "run_times": {"relaxation_and_ground_state": ["The learned potential PET-MAD, first guess at the structure, which DFT may not use (8 atoms): 13 s on 4 vCPUs (AMD EPYC).", "r²SCAN single point, 12 runs: from 10 s (8 atoms, 196 k-points, light settings) to 45 s (16 atoms, 108 k-points, spin-polarised, light settings) on 4 vCPUs (AMD EPYC), summing to 4.7 min.", "r²SCAN single point (16 atoms, 128 k-points, spin-polarised, light settings): 22 s on 16 vCPUs (AMD EPYC).", "r²SCAN relaxation (8 atoms, 256 k-points, 5 steps): 27 s on 4 vCPUs (AMD EPYC).", "r²SCAN single point with band energies (8 atoms, 294 k-points, bands at 148 k-points): 33 s on 4 vCPUs (AMD EPYC).", "r²SCAN single point with density of states (8 atoms, 128 k-points, 1,024-point k-mesh for the density of states): 25 s on 4 vCPUs (AMD EPYC).", "r²SCAN+SOC single point with density of states (8 atoms, 128 k-points, 1,024-point k-mesh for the density of states): 19 s on 16 vCPUs (AMD EPYC).", "Together these used 36 vCPU-minutes."]}}